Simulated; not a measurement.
{"formula": "C7H6AgF3N2O2", "space_group": "P-1", "property": "spin–orbit splittings at the band edges", "method": {"name": "r²SCAN with spin–orbit coupling", "program": "dft", "known_error": "In our tests on 11 semiconductors with no atom heavier than tellurium, r²SCAN's split-off energies were typically 5% under the measured ones (in Carrier and Wei, arXiv:cond-mat/0403409), while its gaps are usually too narrow, and its spin splittings have had only one test against measurement (Sakano et al., arXiv:1205.3005)."}, "notes": ["The bands, and so the gap, were made self-consistent with spin–orbit coupling, with no atom moved.", "The crystal has an inversion, which with time reversal keeps every level twofold, so no band's spins are split.", "Coordinates of k are in the reciprocal axes of the conventional cell.", "The remaining notes are on the crystal's structure and ground state.", "r²SCAN+rVV10 puts Cu's and Ag's filled d levels too high, so such a compound's gap is typically 0.6 to 1.1 eV too narrow, and can close."], "values": {"r²SCAN_gap_without_the_coupling_eV": 2.98, "r²SCAN_gap_with_the_coupling_eV": 2.96, "valence_top_at": "zone-boundary point k = (0, 0.5, −0.5)", "conduction_bottom_at": "zone-boundary point k = (0.5, 0, −0.5)", "valence_spin_splitting_meV": 0, "valence_spin_splitting_coefficient_α_eV_Å": 0, "conduction_spin_splitting_meV": 0, "conduction_spin_splitting_coefficient_α_eV_Å": 0}, "structure": {"cell": {"a": 6.564, "b": 7.67, "c": 8.487, "alpha": 92.15, "beta": 91.76, "gamma": 91.57}, "sites": [["Ag", "2i", 0.2138, 0.46, 0.4789], ["C", "2i", 0.0181, 0.7228, 0.2488], ["C", "2i", 0.0382, 0.2001, 0.8915], ["C", "2i", 0.0598, 0.7517, 0.9723], ["C", "2i", 0.2133, 0.6304, -0.0204], ["C", "2i", 0.2585, 0.5592, 0.1234], ["C", "2i", 0.4027, 0.8096, 0.6475], ["C", "2i", 0.4314, 0.0682, 0.2686], ["O", "2i", 0.2347, 0.8756, 0.6223], ["O", "2i", 0.4566, 0.6561, 0.6218], ["N", "2i", 0.0746, 0.2342, 0.609], ["N", "2i", 0.1616, 0.6023, 0.2553], ["H", "2i", 0.0352, 0.7965, 0.478], ["H", "2i", 0.0174, 0.8072, 0.8609], ["H", "2i", 0.1566, 0.1047, 0.8915], ["H", "2i", 0.1663, 0.1296, 0.6197], ["H", "2i", 0.2909, 0.5876, 0.875], ["H", "2i", 0.3729, 0.461, 0.1359], ["F", "2i", 0.2465, 0.0865, 0.3306], ["F", "2i", 0.4125, 0.1066, 0.1154], ["F", "2i", 0.4769, 0.8992, 0.2749]], "relaxed_in": "r²SCAN+rVV10", "starting_structure": "a measured one from the Crystallography Open Database"}, "ground_state": {"method": "r²SCAN+rVV10", "program": "dft", "energy_above_hull_meV_per_atom": 250, "magnetic_order": "none"}, "notes_on_the_results": {"notes": ["Without the coupling, neither edge is a threefold level that lies clear of the other bands, so no split-off energy is given.", "The remaining notes are on the crystal's structure and ground state.", "Its volume ends 7% smaller than in the measured structure from which it began. The calculation leaves out thermal and zero-point expansion."]}, "run_times": {"this_property": ["r²SCAN single point, 2 runs (42 atoms): 8 s (24 k-points) and 16 s (96 k-points) on 16 vCPUs (AMD EPYC).", "r²SCAN single point with band energies, 2 runs (42 atoms, 24 k-points): 16 s (bands at 51 k-points) and 22 s (bands at 115 k-points) on 16 vCPUs (AMD EPYC).", "r²SCAN+SOC single point with band energies (42 atoms, 24 k-points, with a search for the band edges over many further k-points): 26 s on 16 vCPUs (AMD EPYC).", "Together these used 23 vCPU-minutes."]}}